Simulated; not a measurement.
{"formula": "MnPd3", "space_group": "I4/mmm", "property": "surface energy and work function", "of": {"face": "(0 0 1)", "terminations": ["MnPd, with 2 Pd at 1.95 Å beneath it as cut", "2 Pd, with MnPd at 1.96 Å beneath it as cut"]}, "method": {"name": "r²SCAN on a slab", "program": "dft", "known_error": "In our r²SCAN tests on four faces of Fe and Ni, work functions were 0.25 to 1.0 eV too low, and Fe's mean surface energy matched measurement; other magnets' are untested."}, "notes": ["The slab was started in the crystal's magnetic order, and no other was tried at the face.", "The surface stress is rough: in our test on one face of a metal, it went from 0.8 to 1.9 N/m with the mesh and the thickness.", "The moments are sizes, for each element's outermost atoms, however deep those lie. Each is within a sphere whose radius is about 0.4 of its atom's shortest bond, so a change in that bond at the face changes the value by that alone.", "The cut breaks 26.3 Mn–Pd (2.77 Å) and 26.3 Pd–Pd (2.76 Å) bonds per nm², for the two new faces together.", "The slab's two sides differ, so its energy and stress are their means, and any pair of numbers is in the order of the terminations.", "The slab is bare and stoichiometric. A learned potential (PET-OMat) chose its cut and starting positions, from which r²SCAN relaxed it, with its middle held. A reconstruction may have been missed, and no other thickness was tried.", "The remaining notes are on the crystal's structure and ground state.", "r²SCAN can give a metal moments that are too large, or that the real one lacks, and can choose the wrong order."], "values": {"mean_surface_energy_J_per_m2": 1.72, "work_function_eV": [4.54, 4.9], "mean_tensile_surface_stress_averaged_over_directions_N_per_m": 1.9, "outer_atoms_move_out_from_slab_middle_A": [{"Pd": 0.04, "Mn": -0.06}, {"Pd": -0.06}], "moment_within_spheres_of_topmost_atoms_μB": [{"Mn": 4.33}, {"Mn": 4.17}], "their_moment_within_spheres_in_the_crystal_μB": [{"Mn": 4.2}, {"Mn": 4.2}]}, "structure": {"cell": {"a": 3.897, "c": 15.656}, "sites": [["Mn", "4e", 0, 0, 0.1243], ["Pd", "4c", 0, 0.5, 0], ["Pd", "4d", 0, 0.5, 0.25], ["Pd", "4e", 0, 0, 0.3749]], "relaxed_in": "r²SCAN", "starting_structure": "a measured one from the Crystallography Open Database", "slab": {"atoms": 16, "thickness_A": 15.7, "surface_cell": {"a": 3.9, "b": 3.9, "gamma": 90.0}}}, "ground_state": {"method": "r²SCAN", "program": "dft", "energy_above_hull_meV_per_atom": 0, "magnetic_order": "antiferromagnetic"}, "notes_on_the_results": {"notes": ["Another cut of this face gives 1.74 J/m², as the mean of its two sides."]}, "run_times": {"this_property": ["The learned potential PET-OMat, first guess at the structure, which DFT may not use (16 atoms): 12 s on 4 vCPUs (AMD EPYC).", "The learned potential PET-OMat, screening and relaxations of candidate slabs, 3 runs (at most 96 atoms): from 28 s (1 face) to 2.2 min (13 faces) on 16 vCPUs, summing to 3.7 min.", "r²SCAN relaxation in a fixed cell, 5 runs (spin-polarised, cell with vacuum): from 2.2 min (16 atoms, 100 k-points, 3 steps) to 90 min (80 atoms, 14 k-points, 3 steps) on 16 vCPUs, summing to 2.5 h.", "r²SCAN single point, 3 runs (spin-polarised, cell with vacuum): from 7.5 min (48 atoms, 56 k-points) to 15 min (80 atoms, 30 k-points) on 32 vCPUs (AMD EPYC), summing to 32 min.", "r²SCAN single point, 5 runs (16 atoms, spin-polarised): from 41 s (980 k-points) to 13 min (870 k-points) on 16 vCPUs (AMD EPYC), summing to 20 min.", "Together these used 63 vCPU-hours.", "These runs were for 5 cuts of its faces together."]}}